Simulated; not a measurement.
{"formula": "NaTlMnCl4", "space_group": "P2_1/m", "property": "orbital make-up of the electronic states", "method": {"name": "r²SCAN+U+rVV10 (U = 1.7 eV on Mn), with Löwdin's projections of the states", "program": "our DFT code", "known_error": "In our tests on eleven compounds of Cr to Ni, VASP's U, which acts on other orbitals than our DFT code's, gave the d states 1 to 9 points more of the valence edge, in one made the lowest empty state another band's, and moved the d states' centre up by up to 0.4 eV and the anion's p down by up to 0.6 in the five where those were compared, while another choice of orbitals often changes a share by 10 to 60% of itself."}, "notes": ["Our DFT code projects the states on free atoms' orbitals, made orthogonal by Löwdin's method, and our own script averages over energy, so counts and shares are approximate.", "A shell's centre is the mean energy of the middle 80% of its filled states, over all its element's atoms, and its marks are the means around their 10% and 90% points. Its count includes its share of the bonds, so a formally empty shell has one too.", "Energies are from the valence-band top, and states are counted down to −12 eV, or −17 for Tl 6s, Tl 6p and Cl 3p. A shell may have gaps between its marks, so its centre is a mean and needn't be a level. Weight in a distant band can pull a mark far out, and the centre too.", "The U lowers the filled states of the shell that it acts on and raises the empty ones, so these figures depend on its size.", "The shares of the highest filled and the lowest empty state are means over any states that are degenerate with them. Those within 0.3 eV can differ, since a flatter band nearby can outweigh that state.", "The rest of the states lies in shells that aren't named, such as most elements' outer s, or in no orbital, as between the atoms. Most metals' empty p shells aren't projected on, so their neighbours' counts and shares take in part of that weight.", "These states are calculated without spin–orbit coupling, which would split Tl 6p.", "The remaining notes are on the crystal's structure and ground state.", "In our tests on five chlorides and bromides, the gap in r²SCAN with a U was up to 1.5 eV too narrow.", "With spin–orbit coupling a gap in r²SCAN+U+rVV10 is usually too narrow, so it needn't be nearer the real one than the gap without.", "r²SCAN+U+rVV10 can choose the wrong magnetic order, or give one to a crystal that really has none."], "structure": {"cell": {"a": 6.756, "b": 6.897, "c": 8.466, "beta": 107.4}, "sites": [["Na", "2e", 0.2168, 0.25, 0.0571], ["Tl", "2e", 0.236, 0.25, 0.5539], ["Mn", "2e", 0.7626, 0.25, 0.174], ["Cl", "2e", 0.5289, 0.25, 0.9068], ["Cl", "2e", 0.574, 0.25, 0.3661], ["Cl", "4f", -0.0071, 0.4942, 0.7813]], "relaxed_in": "r²SCAN+U+rVV10 (U = 1.7 eV on Mn)", "starting_structure": "a calculated one from the Alexandria database"}, "values": {"filled_shells": {"Tl 6s": {"electrons_per_atom": 2.0, "centre_eV": -3.16, "lower_mark_eV": -4.6, "upper_mark_eV": -0.6}, "Tl 6p": {"electrons_per_atom": 0.7, "centre_eV": null, "lower_mark_eV": null, "upper_mark_eV": -1.4}, "Mn 3d": {"electrons_per_atom": 5.2, "centre_eV": -2.52, "lower_mark_eV": -3.8, "upper_mark_eV": -0.4}, "Cl 3p": {"electrons_per_atom": 5.6, "centre_eV": -2.01, "lower_mark_eV": -3.6, "upper_mark_eV": -0.7}}, "shares_within_0.3_eV_of_the_valence_band_top_percent": {"Cl 3p": 64, "Mn 3d": 27, "Tl 6s": 7, "Tl 6p": 1, "the rest": 2}, "shares_within_0.3_eV_of_the_conduction_band_bottom_percent": {"Tl 6p": 56, "Mn 3d": 23, "Cl 3p": 7, "the rest": 13}, "shares_of_the_highest_filled_state_percent": {"Cl 3p": 63, "Mn 3d": 19, "Tl 6s": 16, "Tl 6p": 1, "the rest": 1}, "shares_of_the_lowest_empty_state_percent": {"Tl 6p": 72, "Cl 3p": 8, "Mn 3d": 6, "the rest": 14}}, "ground_state": {"method": "r²SCAN+U+rVV10", "program": "our DFT code", "energy_above_hull_meV_per_atom": 85, "magnetic_order": "antiferromagnetic"}, "notes_on_the_results": {"notes": ["Part of Tl 6p lies far down, among the s bands, which pull its lower mark down to −14.3 eV, and can pull its centre too, which comes out at −4.99 eV, so neither is given as a value."]}, "run_times": {"this_property": ["Our DFT code, r²SCAN+U+rVV10 single point with density of states (14 atoms, 48 k-points, 504-point k-mesh for the density of states, spin-polarised): 4.2 min on 16 vCPUs (Intel Xeon)."]}}